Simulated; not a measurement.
{"formula": "RhSi3P2", "space_group": "P1", "property": "second-order optical susceptibility", "method": {"name": "r²SCAN perturbation theory to third order, for the electrons at low frequency with the ions held", "program": "The DFT code, with our own scripts for the figures over directions", "known_error": "In our tests on CdTe, ZnGeP₂, GaAs and ZnO, whose gaps in r²SCAN are under 1.5 eV, the largest entries were 1.2, 1.2, 1.35 and 3.2 times those measured with infrared light (ZnO's by Zu et al., arXiv:2304.14532), and a smaller entry was far rougher."}, "notes": ["The response has local fields but no excitons, and keeps r²SCAN's own gap, which is about 0.7 eV on its k-mesh, though a mesh can miss the band edges.", "d is half of χ⁽²⁾, in Voigt's notation with x along a and y in the plane of a and b. Symmetry, and Kleinman's at low frequency, gives the entries that aren't listed, and all change sign in the inverted crystal.", "A powder's d is Kurtz and Perry's root mean square over orientations, which ignores phase matching. The largest d is a size, without its sign."], "values": {"powder_d_pm_per_V": 93.0, "largest_d_with_pump_and_harmonic_polarised_alike_pm_per_V": 216, "light_polarised_for_that_d": "at θ = 18° from z and φ = −34° from x", "d_pm_per_V": {"d33": -173, "d13": -69.8, "d23": 49.0, "d16": -34.5, "d22": 30.5, "d11": 20.7, "d32": 15.0, "d12": -6.81, "d31": 4.43, "d14": -3.65}, "refractive_indices_for_light_polarised": {"at θ = 71° from z and φ = −176° from x": 3.93, "at θ = 83° from z and φ = 92° from x": 4.109, "at θ = 21° from z and φ = −17° from x": 4.221}, "miller_ratio_pm_per_V": 0.024}, "structure": {"cell": {"a": 5.125, "b": 5.528, "c": 7.534, "alpha": 95.21, "beta": 93.19, "gamma": 109.65}, "sites": [["Rh", "1a", 0, 0, 0], ["Rh", "1a", 0.1243, 0.2476, 0.3936], ["Si", "1a", 0.1931, 0.7245, 0.8249], ["Si", "1a", 0.3357, 0.997, 0.2256], ["Si", "1a", 0.4802, 0.2779, 0.6365], ["Si", "1a", 0.6973, 0.6106, 0.083], ["Si", "1a", 0.778, 0.2464, 0.1697], ["Si", "1a", 0.8144, 0.8725, 0.4949], ["P", "1a", 0.3173, 0.3875, 0.8951], ["P", "1a", 0.4303, 0.6513, 0.3089], ["P", "1a", 0.6288, 0.9687, 0.7512], ["P", "1a", 0.9189, 0.523, 0.5692]], "relaxed_in": "r²SCAN", "starting_structure": "a calculated one from the Alexandria database"}, "ground_state": {"method": "r²SCAN", "program": "dft", "energy_above_hull_meV_per_atom": 75, "magnetic_order": "none"}, "notes_on_the_results": {"notes": ["Miller's ratio is the powder's d over the cube of the mean linear susceptibility. The run bounds its own numerical error at 0.05 pm/V in an entry of d.", "The remaining notes are on the crystal's structure and ground state.", "At its size, the gap in r²SCAN is typically 20 to 40% too narrow, by our tests, and can be under half the real one."]}, "run_times": {"this_property": ["r²SCAN DFPT Raman tensors and χ⁽²⁾ with their ground state (12 atoms, 60 k-points, 384-point k-mesh for the density and further k-points of its own for the field's response): 64 min on 16 vCPUs (Intel Xeon)."]}}